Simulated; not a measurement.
{"formula": "YFeNiGe2", "space_group": "I-4m2", "property": "magnetocrystalline anisotropy and orbital moments", "method": {"name": "r²SCAN with spin–orbit coupling, in the projected form, by second variation, summed by tetrahedra", "program": "dft", "known_error": "On 20 ferromagnetic metals in our tests, given their measured structures and orders, it had the measured easy direction for 16 and the anisotropy constant within a factor of two for 10, but another order can reverse its sign. r²SCAN has no unique form for spins that can tilt. On 60 random magnets with small cells, in the DFT code but with smearing, older PAW data and coarser k-meshes, the spin–orbit part in its multicollinear form, which we trust less, differed from the projected form's by a median of 21%, and had the other sign for 6. In the projected form, second variation came within 10% of self-consistent runs for 56 of the 58 of those that had both."}, "notes": ["The anisotropy is for 0 K, and includes the dipolar energy. We haven't tested the orbital moments against measurements.", "The remaining notes are on the crystal's structure and ground state.", "r²SCAN puts the magnetic metals Cr, Fe and Co too low in energy beside many of their compounds, so one that has been made can seem unstable, most of all where that element is among its competing phases.", "r²SCAN can give a metal moments that are too large, or that the real one lacks, and can choose the wrong order."], "values": {"anisotropy_constant_MJ_per_m3": -0.69, "anisotropy_energy_meV_per_magnetic_atom": -0.35, "easy_plane_at_right_angles_to": "c", "direction_is_clear_of_the_k_point_error": true, "orbital_moments_μB": {"spins along c": {"Fe": 0.052, "Ni": 0.001}, "spins along [1 −1 0]": {"Fe": 0.065, "Ni": 0.006}}}, "structure": {"cell": {"a": 4.052, "c": 9.943}, "sites": [["Y", "2a", 0, 0, 0], ["Fe", "2c", 0, 0.5, 0.25], ["Ni", "2d", 0, 0.5, 0.75], ["Ge", "4e", 0, 0, 0.3719]], "relaxed_in": "r²SCAN", "starting_structure": "a calculated one from the Open Quantum Materials Database"}, "ground_state": {"method": "r²SCAN", "program": "dft", "energy_above_hull_meV_per_atom": 29, "magnetic_order": "antiferromagnetic"}, "notes_on_the_results": {"notes": ["In the calculated order, spins are opposed in all of the Fe–Fe pairs at 4.05 Å and in 1/3 at 5.74 Å. The real crystal's pattern can be another.", "Spin–orbit coupling is added to the collinear state by second variation. In r²SCAN the spin moments within atomic spheres are Fe ±2.39, Ni ±0.04 μB.", "The spins lie in the plane at right angles to c. Along c they cost 0.351 meV per magnetic atom more, so K = −0.69 MJ/m³, to within about 0.01 from the k-points and how they are summed. Within the plane, [1 −1 0] is easier than [110] by 0.055 meV per magnetic atom. The order has less symmetry than the crystal, and this is for the domain whose spins are reversed by the shortest step along [1 −1 1] and kept by that along [111].", "In meV per magnetic atom, the energy along [1 −1 0] less that along c is made of −0.352 from spin–orbit coupling in second variation with smearing, −0.006 from removing the smearing and +0.007 from the dipolar fields between the atoms (without a sample's shape). Half the change in each element's spin–orbit energy is Y −0.043, Fe −0.198, Ni −0.085, Ge −0.020. That splits what two elements cause together equally between them, and would add up to the first part if second order were exact.", "Orbital moments are means over a site's atoms, projected on orthogonalised (Löwdin) atomic orbitals, in second variation, and positive where parallel to the atom's spin.", "The dipolar part is summed over the spin density of the run without spin–orbit coupling. It leaves out each atom's field on itself, taking an atom to be all the points that lie nearest to it.", "In its projected form, r²SCAN sees the spin density only along the direction that is being tested, so a tilt of the spins away from that direction has no exchange field.", "The finest k-mesh has 2,400 points. The directions' energies are summed on it by tetrahedra, which have no smearing but converge more slowly with the k-mesh. The density, the spin and orbital moments and the elements' shares have a Gaussian smearing of 0.1 eV. The PAW data and the cutoff, of 561 eV, are the defaults of the DFT code."]}, "run_times": {"this_property": ["r²SCAN single point (10 atoms, 300 k-points, spin-polarised): 57 s on 4 vCPUs (Intel Xeon).", "NumPy and SciPy, dipolar sum over the spin density: 5 s on 4 vCPUs (Intel Xeon).", "r²SCAN single point with force-theorem magnetic anisotropy, continued from the converged state (10 atoms, 300 k-points, 2,400-point k-mesh for the non-self-consistent bands, spin-polarised): 11 min on 4 vCPUs (Intel Xeon).", "Together these used 48 vCPU-minutes."]}}